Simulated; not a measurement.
{"title": "Si₃H₈(g) → Si₂H₅* + SiH₃*, at the two atoms of one dimer (bare Si and bare Si) on otherwise Cl-covered Si(001)-2×1", "sort": "dissociative adsorption", "process": "epitaxy on Si from the vapour, or its doping, pretreatment or contamination", "equation": "Si₃H₈(g) → Si₂H₅* + SiH₃*", "surface": "Cl-covered Si(001)-2×1: rows of dimers, eight to a cell. Each dangling bond bears Cl, except at the reacting site. The site is the two atoms of one dimer (Si and Si), which are bare. What it costs to uncover a site isn't counted. In the equation, * marks a group on the surface.", "molecules": ["trisilane"], "series": [{"series": "dissociative adsorption, as the cover of the other sites changes (reaction: Si₃H₈(g) → Si₂H₅* + SiH₃*; crystal: Si; face: (001)-2×1; at the two atoms of one dimer (bare Si and bare Si))", "what_changes": "the cover of the other sites", "here": "Cl"}, {"series": "dissociative adsorption, as the reaction changes (crystal: Si; face: (001)-2×1; cover of the other sites: Cl; at the two atoms of one dimer (bare Si and bare Si))", "what_changes": "the reaction", "here": "Si₃H₈(g) → Si₂H₅* + SiH₃*"}, {"series": "dissociative adsorption, as the crystal changes (reaction: Si₃H₈(g) → Si₂H₅* + SiH₃*; face: (001)-2×1; cover of the other sites: Cl; site: the two atoms of one dimer)", "what_changes": "the crystal", "here": "Si, at the two atoms of one dimer (bare Si and bare Si)"}], "method": {"slab": "The slab has 7 atomic layers, and was built at the bulk's r²SCAN+rVV10 lattice constants. Its lowest two layers are held, as is the underside's ending of H. The top's reconstruction and cover were chosen, and weren't tested against others. For this record DFT relaxed all but the 64 held atoms of the slab's 158 (Si₁₁₂H₃₂Cl₁₄), in a periodic cell of 15.37 by 15.37 Å at 90° (2.36 nm²) that is 27.5 Å high. Any DFT that went into making the slab beforehand, as for its lattice constants, was done in our DFT code, another plane-wave PAW code.", "dft": "Plane-wave PAW DFT in VASP 6.6.1, with a cutoff of 500 eV, the single k-point (0.25, 0.25), Gaussian smearing of 0.02 eV and a dipole correction. Each gas is one molecule in a box, at the same cutoff. The PAW datasets are VASP's Cl_h, H_GW and Si, whose projectors are applied in real space on slabs. Structures were converged on r²SCAN+rVV10's own forces, to 0.03 eV/Å unless a doubt says otherwise, by our optimiser, in which a learned potential only chooses the next point. Each energy is then a single point from a fresh start, with its total moment held at a whole number. Where a closed shell on a slab had orbitals that polarise easily, or a narrow gap, a start with opposed moments was tried too, and a triplet if that won, if the gap was narrow or, in r²SCAN+rVV10, if one atom had filled and empty levels close together. A molecule with a small gap was tried at other total moments. Other methods began from r²SCAN+rVV10's moments, and on a slab kept an open shell's total. The lowest state is given, and that search can miss a lower one. The values in HSE06-D3(BJ), rev-vdW-DF2 and RPBE are such single points on r²SCAN+rVV10's structures, and not those methods' own minima or saddles. RPBE has no dispersion term, so can put a state that dispersion binds, as it does a large adsorbed molecule, far too high. Short launches in RPBE start each run, seed its spins, and print the charges of r²SCAN+rVV10's orbitals, which they then hold still. Their energies and forces, of which VASP can warn, aren't used.", "search": "Paths were searched with the potential PET-MAD (PET-MAD-S 1.6, learned from r²SCAN without spin), with D3(BJ) added. From 2 choices of reacting atoms it relaxed 112 poses with the bonds half made, tried to climb from 20 of them to saddles, and drove the bonds from 10 other starts, and found 6 paths, repeats included. 3 of the lowest paths were then tried in DFT. The record gives one that runs downhill from the gas if there is one, and otherwise the lowest, preferring those without side reactions. Each saddle has a negative curvature in DFT, and was followed down on both sides. A lower path, or another reaction altogether, may exist. Any barrier between the gas and the path's start wasn't searched for in DFT.", "clusters": "A value “on a cluster” is the slab's in HSE06-D3(BJ), plus the named method's less HSE06-D3(BJ)'s on H20Si12, which is cut from each structure around the reacting atoms, with H on its 12 cut bonds. A gas is its own cluster. Those runs are PySCF's, all-electron and scalar-relativistic (X2C), with density fitting and no counterpoise correction. The functionals are in x2c-TZVPPall with added diffuse functions, and the VV10 and rVV10 terms are evaluated on densities that were converged without them. Whatever the cluster leaves out, such as most of a molecule's binding by dispersion, stays the hybrid's. As a test of the cut, the change from r²SCAN+rVV10 to HSE06-D3(BJ) in the barrier differs by 0.02 eV between cluster and slab, or 6% of that value. In six other cases, ωB97M-V's values on a cluster lay a mean 0.07 eV (6%) from its values on the whole slab in our DFT code, mostly binding more, and 0.19 eV (25%) for one adsorption.", "zero_point_terms": "They are harmonic, from the vibrations of 17 atoms at and around the reacting bonds, with all the others held. Each is for r²SCAN+rVV10's own states, and needn't suit a method whose value is between others. DFT's are from central differences of 0.03 Å, which soften the turning of an X–H, so that a free H₂'s or HF's reads up to about 200i cm⁻¹. "}, "known_errors": ["This sort of step missed our check against measurements. Against 3 measured activation energies of hydrides' and HCl's sticking on Si(001) and Ge(001), with zero-point terms added and the lowest of our mechanisms for each, r²SCAN+rVV10 was off by 0.33 eV on average (98% of their mean size), and too low in each. On the same structures the error was 0.26 eV (77%) in HSE06-D3(BJ), 0.21 eV (62%) in rev-vdW-DF2, 0.19 eV (57%) in RPBE. An apparent activation energy of sticking is only a rough measure of the saddle's energy from the gas. These checks, and any counts of repeated searches, are from calculations in our DFT code, another code. On our DFT code's structures for 81 cases, VASP's barriers and energies differed from that code's by a mean 0.016 eV in r²SCAN+rVV10 (1.4% of their mean size), by 0.009 eV or less in HSE06-D3(BJ) and RPBE (under 1%), and by 0.031 eV in rev-vdW-DF2 (3%). In the 38 quickest of 64 cases that were repeated whole, r²SCAN+rVV10's values differed by a median 0.013 eV (1%). But three of those searches ended with another path or site, and had values up to fourfold, or 1.5 eV, apart.", "In 94 random steps of this kind, a second search with two to four times the tries found a path more than 0.1 eV lower, or one with no barrier, in 6, where barriers averaged 1.0 eV. Six slower ones hadn't ended, and neither search can find a mechanism that wasn't among its routes.", "In our DFT code, a finer k-mesh moved barriers and reaction energies by under 0.01 eV on average (under 1%), and by 0.17 eV at most.", "Energies are electronic ones, extrapolated to no smearing, with no zero-point, thermal or entropy terms and no spin–orbit coupling. They hold for this slab and coverage, and the slab's size wasn't varied for this case."], "reacting_bonds": {"site_and_mechanism": "Si₂H₅ goes to a surface Si atom and SiH₃ to the other", "bonds_to_form": ["Si159–Si11", "Si160–Si12"], "bonds_to_break": ["Si159–Si160"]}, "outcome": "One saddle was found on the path.", "values": [{"quantity": "barrier", "definition": "The energy of the saddle less that of the path's start.", "eV": {"r²SCAN+rVV10": 0.38, "HSE06-D3(BJ)": 0.32, "rev-vdW-DF2": 0.34, "RPBE": 0.7, "ωB97M-V on a cluster": 0.38}, "agreement": "The slab's 3 methods with dispersion span 0.06 eV, or 16% of r²SCAN+rVV10's value.", "zero_point_term_to_add_eV": {"r²SCAN+rVV10": 0.03}}, {"quantity": "saddle's energy from the gas", "definition": "The energy of the saddle less that of the reactants apart. It's negative where the saddle lies below the gas's level.", "eV": {"r²SCAN+rVV10": -0.37, "HSE06-D3(BJ)": -0.63, "rev-vdW-DF2": -0.45, "RPBE": 1.04, "ωB97M-V on a cluster": -0.47}, "agreement": "The slab's 3 methods with dispersion agree on the sign, and span 0.26 eV, or 70% of r²SCAN+rVV10's value. RPBE, without dispersion, has the opposite sign to r²SCAN+rVV10.", "zero_point_term_to_add_eV": {"r²SCAN+rVV10": 0.05}}, {"quantity": "reverse barrier", "definition": "The energy of the saddle less that of the path's end.", "eV": {"r²SCAN+rVV10": 2.39, "HSE06-D3(BJ)": 2.35, "rev-vdW-DF2": 2.15, "RPBE": 2.36, "ωB97M-V on a cluster": 2.4}, "agreement": "The slab's 3 methods with dispersion span 0.24 eV, or 10% of r²SCAN+rVV10's value.", "zero_point_term_to_add_eV": {"r²SCAN+rVV10": -0.03}}, {"quantity": "largest rise", "definition": "Each method's own largest rise from one state to a later one, between the reactants and the products, among the states that it calculated. In r²SCAN+rVV10 it's from the path's start to the saddle.", "eV": {"r²SCAN+rVV10": 0.38, "HSE06-D3(BJ)": 0.32, "rev-vdW-DF2": 0.34, "RPBE": 1.04, "ωB97M-V on a cluster": 0.38}, "agreement": "The slab's 3 methods with dispersion span 0.06 eV, or 16% of r²SCAN+rVV10's value.", "zero_point_term_to_add_eV": {"r²SCAN+rVV10": 0.03}}, {"quantity": "adsorption energy", "definition": "The energy of the path's start less that of the reactants apart. It's negative where the gas binds, before it reacts. Only places near the reacting sites were searched.", "eV": {"r²SCAN+rVV10": -0.75, "HSE06-D3(BJ)": -0.95, "rev-vdW-DF2": -0.78, "RPBE": 0.35, "ωB97M-V on a cluster": -0.85}, "agreement": "The slab's 3 methods with dispersion agree on the sign, and span 0.20 eV, or 27% of r²SCAN+rVV10's value. RPBE, without dispersion, has the opposite sign to r²SCAN+rVV10.", "zero_point_term_to_add_eV": {"r²SCAN+rVV10": 0.03}}, {"quantity": "reaction energy", "definition": "The energy of the path's end less that of the reactants apart. It's negative where the step releases energy. The product is the minimum in which this path ends, and may not be the lowest.", "eV": {"r²SCAN+rVV10": -2.76, "HSE06-D3(BJ)": -2.98, "rev-vdW-DF2": -2.59, "RPBE": -1.32, "ωB97M-V on a cluster": -2.87}, "agreement": "The slab's 3 methods with dispersion agree on the sign, and span 0.39 eV, or 14% of r²SCAN+rVV10's value. RPBE, without dispersion, has the same sign as r²SCAN+rVV10.", "zero_point_term_to_add_eV": {"r²SCAN+rVV10": 0.08}}], "rate_constants": {"about": "log₁₀ of rates in s⁻¹ over one saddle at one site, by harmonic transition-state theory. Each takes its method's energies, and r²SCAN+rVV10's quantum vibrations of the atoms that the zero-point terms cover, with those under 50 cm⁻¹ raised to that. The spread is that of the methods with dispersion. It isn't the whole error, since tunnelling, other paths, anharmonic motion and the other atoms' entropy are left out. None is given where a barrier is too low for the theory, or from a molecule that the method binds by under 3kT. They haven't been checked against measurements, and aren't rates of growth or etching.", "tables": [{"of": "From the gas over the saddle. It's for a free site and an ideal gas at 1 Torr, and holds while adsorbed molecules mostly desorb again. None is given where they would mostly fill the site.", "rates": [{"celsius": 400, "log10_per_second": {"r²SCAN+rVV10": 1.7, "HSE06-D3(BJ)": 3.6, "rev-vdW-DF2": 2.3, "RPBE": -8.9, "ωB97M-V on a cluster": 2.5}, "spread_in_decades": 1.9}, {"celsius": 600, "log10_per_second": {"r²SCAN+rVV10": 1.3, "HSE06-D3(BJ)": 2.8, "rev-vdW-DF2": 1.7, "RPBE": -6.9, "ωB97M-V on a cluster": 1.9}, "spread_in_decades": 1.5}, {"celsius": 800, "log10_per_second": {"r²SCAN+rVV10": 1.1, "HSE06-D3(BJ)": 2.3, "rev-vdW-DF2": 1.4, "RPBE": -5.6, "ωB97M-V on a cluster": 1.5}, "spread_in_decades": 1.2}, {"celsius": 1000, "log10_per_second": {"r²SCAN+rVV10": 0.9, "HSE06-D3(BJ)": 2.0, "rev-vdW-DF2": 1.2, "RPBE": -4.6, "ωB97M-V on a cluster": 1.3}, "spread_in_decades": 1.1}]}, {"of": "From the path's start over the saddle. The molecule can desorb instead, so this doesn't rank gases by how readily they react.", "rates": [{"celsius": 400, "log10_per_second": {"r²SCAN+rVV10": 8.6, "HSE06-D3(BJ)": 9.1, "rev-vdW-DF2": 9.0, "RPBE": null, "ωB97M-V on a cluster": 8.7}, "spread_in_decades": 0.5}, {"celsius": 600, "log10_per_second": {"r²SCAN+rVV10": 9.3, "HSE06-D3(BJ)": 9.7, "rev-vdW-DF2": 9.6, "RPBE": null, "ωB97M-V on a cluster": 9.4}, "spread_in_decades": 0.4}, {"celsius": 800, "log10_per_second": {"r²SCAN+rVV10": 9.7, "HSE06-D3(BJ)": 10.1, "rev-vdW-DF2": 10.0, "RPBE": null, "ωB97M-V on a cluster": 9.8}, "spread_in_decades": 0.4}, {"celsius": 1000, "log10_per_second": {"r²SCAN+rVV10": 10.0, "HSE06-D3(BJ)": 10.3, "rev-vdW-DF2": 10.2, "RPBE": null, "ωB97M-V on a cluster": 10.1}, "spread_in_decades": 0.3}]}, {"of": "Backwards from the path's end over the saddle.", "rates": [{"celsius": 400, "log10_per_second": {"r²SCAN+rVV10": -5.0, "HSE06-D3(BJ)": -4.7, "rev-vdW-DF2": -3.2, "RPBE": -4.8, "ωB97M-V on a cluster": -5.0}, "spread_in_decades": 1.8}, {"celsius": 600, "log10_per_second": {"r²SCAN+rVV10": -0.9, "HSE06-D3(BJ)": -0.7, "rev-vdW-DF2": 0.5, "RPBE": -0.7, "ωB97M-V on a cluster": -0.9}, "spread_in_decades": 1.4}, {"celsius": 800, "log10_per_second": {"r²SCAN+rVV10": 1.7, "HSE06-D3(BJ)": 1.9, "rev-vdW-DF2": 2.8, "RPBE": 1.8, "ωB97M-V on a cluster": 1.6}, "spread_in_decades": 1.2}, {"celsius": 1000, "log10_per_second": {"r²SCAN+rVV10": 3.4, "HSE06-D3(BJ)": 3.6, "rev-vdW-DF2": 4.4, "RPBE": 3.5, "ωB97M-V on a cluster": 3.4}, "spread_in_decades": 1.0}]}]}, "notes": ["HSE06-D3(BJ)'s exact exchange is on VASP's coarser grid (PRECFOCK = Fast). "], "states": {"about": "All of these are r²SCAN+rVV10's, unless a key names another method. An atom's number is its place in the cell, and a bonded neighbour is any atom within about 1.3 times the sum of the covalent radii, which at a saddle can be a mere contact. Energies count from the surface before the step, with any arriving gas far away. An imaginary wavenumber is from DFT's curvature along a direction that the optimiser's model gave, so its size is roughly a lower limit. Stiff vibrations are the harmonic ones above 1300 cm⁻¹, of the atoms around the reacting bonds alone. A slab's gap and edges are those of the whole thin slab at its k-points, surface states and underside included, so they aren't the material's own. Those points omit Γ, so they can overstate even the slab's gap, and serve only to compare states. Where a molecule has no bound empty level, its LUMO is a state of its box. The dipole is the whole cell's, and is positive where its positive end is on top. Bader's charges are left out where their basins were doubtful, and on a slab with covalent bonds between like atoms, where their signs can mislead. Hirshfeld's are on another scale, and are usually several times smaller. ", "in_order": [{"state": "the surface before the step", "is": "a minimum", "bonded_neighbours_Å": {"Si11": "Si12 2.30, Si27 2.38, Si23 2.38", "Si12": "Si11 2.30, Si28 2.33, Si24 2.33"}, "hirshfeld_charges_e": {"Si11": -0.05, "Si12": 0.1}, "gap_eV": {"r²SCAN+rVV10": 1.16, "HSE06-D3(BJ)": 1.56}, "band_edges_from_the_vacuum_eV": {"r²SCAN+rVV10": {"highest_filled": -6.06, "lowest_empty": -4.9}, "HSE06-D3(BJ)": {"highest_filled": -6.31, "lowest_empty": -4.75}}, "dipole_e_Å": -1.1}, {"state": "the arriving gas", "is": "a molecule of Si₃H₈", "lengths_Å": {"Si159–Si160": 2.33}, "stiff_vibrations_per_cm": [2190, 2198, 2204, 2209, 2217, 2219, 2221, 2222], "bonded_neighbours_Å": {"Si159": "H168 1.49, H169 1.49, Si164 2.33, Si160 2.33", "Si160": "H161 1.48, H162 1.48, H163 1.48, Si159 2.33"}, "hirshfeld_charges_e": {"Si159": 0.14, "Si160": 0.21}, "homo_lumo_gap_eV": {"r²SCAN+rVV10": 6.36, "HSE06-D3(BJ)": 6.9}}, {"state": "the path's start", "is": "a minimum", "energy_eV": -0.75, "lengths_Å": {"Si159–Si11": 3.08, "Si160–Si12": 3.81, "Si159–Si160": 2.33}, "stiff_vibrations_per_cm": [1758, 2193, 2201, 2229, 2232, 2241, 2286, 2287], "bonded_neighbours_Å": {"Si11": "H169 1.75, Si23 2.35, Si27 2.36, Si12 2.39", "Si12": "Si11 2.39, Si24 2.39, Si28 2.40", "Si159": "H168 1.48, H169 1.58, Si160 2.33, Si164 2.34", "Si160": "H163 1.47, H162 1.48, H161 1.49, Si159 2.33"}, "hirshfeld_charges_e": {"Si11": 0.1, "Si12": -0.07, "Si159": 0.17, "Si160": 0.2}, "gap_eV": {"r²SCAN+rVV10": 1.41, "HSE06-D3(BJ)": 1.82}, "dipole_e_Å": -0.65, "other_bonds_since_the_reactants": "Si11–H169 formed"}, {"state": "the saddle", "is": "a saddle", "energy_eV": -0.37, "lengths_Å": {"Si159–Si11": 2.84, "Si160–Si12": 3.2, "Si159–Si160": 2.48}, "angles_deg": {"Si160–Si159–Si11": 62, "Si159–Si160–Si12": 111}, "stiff_vibrations_per_cm": [2102, 2199, 2216, 2234, 2238, 2242, 2264, 2280], "bonded_neighbours_Å": {"Si11": "Si23 2.36, Si27 2.37, Si12 2.41, Si160 2.77, Si159 2.84", "Si12": "Si24 2.37, Si28 2.38, Si11 2.41", "Si159": "H168 1.48, H169 1.48, Si164 2.36, Si160 2.48, Si11 2.84", "Si160": "H162 1.47, H163 1.47, H161 1.50, Si159 2.48, Si11 2.77"}, "hirshfeld_charges_e": {"Si11": 0.07, "Si12": -0.06, "Si159": 0.14, "Si160": 0.21}, "gap_eV": {"r²SCAN+rVV10": 1.24, "HSE06-D3(BJ)": 1.65}, "dipole_e_Å": -0.67}, {"state": "the path's end", "is": "a minimum", "energy_eV": -2.76, "lengths_Å": {"Si159–Si11": 2.35, "Si160–Si12": 2.35, "Si159–Si160": 4.48}, "stiff_vibrations_per_cm": [2190, 2207, 2208, 2214, 2224, 2232, 2244, 2257], "bonded_neighbours_Å": {"Si11": "Si159 2.35, Si23 2.36, Si27 2.37, Si12 2.42", "Si12": "Si160 2.35, Si28 2.37, Si24 2.37, Si11 2.42", "Si159": "H168 1.48, H169 1.49, Si164 2.35, Si11 2.35", "Si160": "H163 1.48, H162 1.48, H161 1.48, Si12 2.35"}, "hirshfeld_charges_e": {"Si11": 0.01, "Si12": 0.01, "Si159": 0.11, "Si160": 0.19}, "gap_eV": {"r²SCAN+rVV10": 1.84, "HSE06-D3(BJ)": 2.29}, "dipole_e_Å": -0.9}]}, "structures": {"about": "Positions in Å of the reacting groups and the atoms that hold them, with the vacuum along +z. The slab is periodic in its plane, so two bonded atoms may be printed a cell apart. The minima and saddles are r²SCAN+rVV10's.", "the path's start": "Si11 8.68 7.65 14.78; Si12 11.01 7.67 15.31; Si23 7.81 5.74 13.71; Si24 11.42 5.86 13.80; Si27 7.79 9.61 13.82; Si28 11.42 9.50 13.82; Si159 7.48 7.99 17.60; Si160 9.45 8.67 18.63; H161 8.98 9.27 19.91; H162 10.23 7.44 18.93; H163 10.24 9.64 17.86; Si164 6.43 6.42 18.98; H165 7.49 5.66 19.68; H166 5.71 7.27 19.97; H167 5.49 5.52 18.29; H168 6.57 9.06 17.12; H169 7.82 7.25 16.25", "the saddle": "Si11 8.70 7.68 14.84; Si12 11.08 7.65 15.24; Si23 7.85 5.78 13.73; Si24 11.43 5.83 13.76; Si27 7.81 9.61 13.79; Si28 11.41 9.52 13.80; Si159 6.63 7.69 16.78; Si160 8.93 8.22 17.54; H161 8.15 8.76 18.71; H162 9.66 7.02 17.96; H163 9.71 9.36 17.03; Si164 6.23 6.66 18.87; H165 7.51 6.19 19.44; H166 5.66 7.73 19.72; H167 5.28 5.54 18.72; H168 6.12 9.07 16.66; H169 6.13 6.86 15.66", "the path's end": "Si11 8.40 7.68 15.04; Si12 10.82 7.70 15.06; Si23 7.81 5.79 13.76; Si24 11.43 5.79 13.79; Si27 7.79 9.58 13.78; Si28 11.41 9.59 13.77; Si159 7.24 7.47 17.08; Si160 11.70 7.97 17.23; H161 10.61 8.56 18.05; H162 12.13 6.68 17.81; H163 12.83 8.91 17.16; Si164 8.43 6.67 18.94; H165 9.65 5.93 18.53; H166 8.82 7.81 19.81; H167 7.55 5.76 19.70; H168 6.60 8.77 17.40; H169 6.18 6.49 16.74"}, "run_times": ["relaxations with the learned potential PET-MAD and D3(BJ) (158 atoms): 81 s on 8 vCPUs (AMD EPYC).", "search for the step's paths with the learned potential PET-MAD and D3(BJ) (169 atoms): 5,916 s on 16 vCPUs (AMD EPYC).", "single points of a molecule or a capped cluster in HSE06-D3(BJ), ωB97M-V, r²SCAN+rVV10, in a triple-zeta basis, in PySCF, 2 runs (11 to 21 atoms): 36 to 284 s each on 8 vCPUs (Intel Xeon).", "single points of a molecule or a capped cluster in HSE06-D3(BJ), ωB97M-V, r²SCAN+rVV10, in a triple-zeta basis, in PySCF, 3 runs (32 atoms): 358 to 460 s each on 16 vCPUs (AMD EPYC, Intel Xeon)."]}